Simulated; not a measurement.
{"formula": "Ac3AgCo2O9", "space_group": "Cc", "property": "refractive index and optical absorption", "method": {"name": "r²SCAN+U by independent particles, moved to HSE06's gap, without excitons, local fields, phonons or spin–orbit coupling", "program": "dft", "known_error": "We have no test on magnets, and in our tests on 54 other crystals with direct gaps over 1.2 eV, it missed the refractive index measured below the gap by 3% on average."}, "notes": ["The onsets share the error of HSE06's gap. In our tests on 44 magnetic insulators of 3d metals, HSE06 missed the measured gap, mostly an edge of absorption, by 0.7 eV on average, and was usually too wide.", "Coordinates of k are in the reciprocal axes of the conventional cell.", "The remaining notes are on the crystal's structure and ground state.", "r²SCAN+U can choose the wrong magnetic order, or give one to a crystal that really has none.", "With a U, an order of the d orbitals can distort a crystal far more than it really does."], "caution": "Some of these results are doubtful; see the notes after them.", "structure": {"cell": {"a": 9.663, "b": 5.681, "c": 13.957, "beta": 91.39}, "sites": [["Ag", "4a", 0, 0.004, 0], ["Co", "4a", 0.1672, 0.4919, 0.6662], ["Co", "4a", 0.3323, 0.0036, 0.3277], ["Ac", "4a", 0.1661, 0.4994, 0.4107], ["Ac", "4a", 0.3356, 0.0119, 0.0843], ["Ac", "4a", 0.498, 0.4906, 0.7487], ["O", "4a", 0.0052, 0.4566, 0.2467], ["O", "4a", 0.0732, 0.2279, 0.6095], ["O", "4a", 0.0981, 0.3067, 0.0666], ["O", "4a", 0.1713, 0.0485, 0.4094], ["O", "4a", 0.2443, 0.2636, 0.7639], ["O", "4a", 0.2591, 0.2416, 0.2302], ["O", "4a", 0.3251, 0.4278, 0.5894], ["O", "4a", 0.4061, 0.2189, 0.9254], ["O", "4a", 0.4206, 0.2578, 0.3922]], "relaxed_in": "r²SCAN+U (U = 2.3 eV on Co)", "starting_structure": "a calculated one from the Alexandria database"}, "values": {"refractive_index_at_long_wavelengths": 2.87, "electronic_permittivity": 8.22, "refractive_index_at_589_nm": 4.1, "refractive_index_at_589_nm_by_polarisation": {"at 20° from c": 3.91, "at 3° from b": 4.22, "at 19° from a": 4.18}, "birefringence_at_long_wavelengths": 0.087, "birefringence_at_589_nm": 0.314, "abbe_number": null, "onset_of_direct_absorption_at_1_per_μm_eV": 1.66, "onset_above_band_gap_eV": 0.09, "onset_of_direct_absorption_at_10_per_μm_eV": 2.0, "direct_absorption_at_589_nm_per_μm": 18, "efficiency_of_an_ideal_solar_cell_0.5_μm_thick_by_direct_absorption_percent": 28.0}, "ground_state": {"method": "r²SCAN+U", "program": "dft", "energy_above_hull_meV_per_atom": 54, "magnetic_order": "antiferromagnetic"}, "notes_on_the_results": {"notes": ["Every transition is moved up by 0.96 eV, which makes the least direct gap 1.62 eV, as in HSE06. The band gap in HSE06 is 1.57 eV, and without phonons nothing is absorbed between the two.", "The transition across r²SCAN+U's least direct gap, at the zone-boundary point k = (0.5, 0.5, −0.5), is weak: its Kane energy 2|p|²/m is 0.04 eV, as a mean over polarisations. No transition at that point up to 3.0 eV higher has a mean Kane energy of 1 eV.", "The polarisations' onsets lie close together: their spread, from where one reaches 1 per μm to where all do, is 0.06 eV.", "Up to 9 eV, the mean ε₂, smoothed by 0.1 eV, has peaks of 13 at 2.4 eV and 6.2 at 3.4 eV.", "Light of 589 nm lies above the direct gap, so the index there is the real part of a complex one, which we haven't tested and which can change fast with the wavelength. The mean index doesn't rise from 656 nm to 486, where it is 3.56 and 2.65, so it has no Abbe number.", "Sunlight (AM1.5G) offers 26.4 mA/cm² above the band gap of 1.57 eV, of which a film 500 nm thick on a mirror, with no reflection at its front, absorbs 23.9 by direct transitions. With only the radiative loss of a perfect absorber with that gap, a film's efficiency would be 28.0%. That is as uncertain as the absorption near the edge.", "The shift exceeds the gap that it corrects, so the strength of the absorption near the edge is uncertain. Where that absorption is strong, the index is uncertain too, even at long wavelengths. In a magnet one shift for all transitions is crude, and those within an ion's own shell, which colour many such crystals, are missing.", "The remaining notes are on the crystal's structure and ground state.", "The crystal's relaxation began in space group P-3m1 with 15 atoms in the primitive cell, and didn't keep that symmetry.", "The crystal has moments on Ag, which has no U, and in our tests on such compounds the gap in r²SCAN+U was typically a third of HSE06's."]}, "run_times": {"this_property": ["HSE06 single point with band energies (30 atoms, 12 k-points, bands at 3 k-points, spin-polarised): 94 s on 32 vCPUs (AMD EPYC).", "r²SCAN+U single point with independent-particle optics, 2 runs (30 atoms, 140 k-points, spin-polarised): 19 min (1 k-point for the optics, 130 empty bands) and 3.2 h (177 empty bands, k·p interpolation between the k-points) on 16 vCPUs (Intel Xeon).", "Together these used 58 vCPU-hours."]}}